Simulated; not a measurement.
{"formula": "Ca2AgCuF8", "space_group": "P-1", "property": "phonon spectrum", "method": {"name": "harmonic phonons by finite displacements in r²SCAN", "program": "The DFT code for the forces and phonopy 4.13 for the interpolation, with our own scripts for the force constants and sums", "known_error": "In our tests of r²SCAN on magnetic insulators, mostly with a U, the highest optical frequency at Γ, without any longitudinal shift, was typically 1% from the measured one and at worst 35% (17 crystals), and the entropy, which lacks the spins' part, up to 22% too low (4)."}, "notes": ["The force constants are from frozen waves at 8 distinct wavevectors, on a superlattice that is at least 7 Å across.", "The LO–TO splitting is from Born charges and ε∞ found by perturbation theory with PBEsol+U, on the crystal as relaxed in PBEsol+U, with a U of 5 eV on Ag and 7 eV on Cu, so the longitudinal modes and the highest frequency are less sure than the rest.", "The optical frequencies at Γ are without the shift of the longitudinal modes.", "On a superlattice under 10 Å across the displacements may be off by 5% or more, since it has few of the long waves on which they rest.", "The sums over the modes are given whether or not the crystal survives to each temperature, and leave out anharmonicity, thermal expansion and the spins' part.", "The forces are those of its calculated ferrimagnetic order at 0 K.", "An instability between the calculated wavevectors could be missed, as could a weak one to a uniform strain.", "The Debye temperature is that of a Debye spectrum with the same mean frequency, and can lie far from the usual one, which rests on the sound waves.", "The dispersion's lines are in the reciprocal axes of the conventional cell, and run from Γ up to the wave that doubles the primitive cell. A point with * is interpolated, which is least sure for the lowest branches, and can make a real mode imaginary. At ζ = 0 the longitudinal modes have their shift for that direction. On a superlattice under 10 Å across, a low mode with * can be off by half or more, as one was in our test of HfVGe.", "Wavevectors q are in the reciprocal axes of the conventional cell.", "The remaining notes are on the crystal's structure and ground state.", "r²SCAN can choose the wrong magnetic order, or give one to a crystal that really has none."], "caution": "The crystal's structure or ground state is in some doubt; see the notes after the results.", "structure": {"cell": {"a": 3.907, "b": 5.327, "c": 7.8, "alpha": 82.27, "beta": 88.85, "gamma": 82.08}, "sites": [["Ag", "1a", 0, 0, 0], ["Ca", "2i", 0.4966, 0.4894, 0.2556], ["Cu", "1b", 0, 0, 0.5], ["F", "2i", 0.0534, 0.2706, 0.7796], ["F", "2i", 0.0581, 0.2232, 0.2948], ["F", "2i", 0.4041, 0.7608, 0.4714], ["F", "2i", 0.449, 0.7467, 0.9739]], "relaxed_in": "r²SCAN", "starting_structure": "a calculated one from the Alexandria database"}, "values": {"has_imaginary_modes": false, "highest_frequency_cm-1": 539, "optical_frequencies_at_gamma_cm-1": [86, 110, 113, 122, 130, 133, 150, 161, 180, 183, 187, 207, 209, 211, 245, 250, 261, 262, 278, 279, 299, 307, 311, 318, 330, 350, 367, 400, 415, 442, 443, 481, 499], "highest_longitudinal_frequency_at_gamma_cm-1": 539, "frequencies_at_zone_boundary_cm-1": {"q = (1/2, 0, 0)": [23, 77, 83, 88, 114, 115, 121, 134, 151, 167, 173, 176, 184, 192, 207, 208, 217, 243, 254, 265, 271, 280, 289, 290, 300, 301, 323, 342, 359, 368, 400, 439, 447, 475, 478, 491], "q = (0, 0, 1/2)": [53, 64, 67, 71, 80, 85, 123, 134, 137, 154, 170, 173, 186, 209, 210, 222, 222, 237, 243, 249, 261, 277, 286, 305, 308, 317, 325, 344, 361, 361, 415, 442, 444, 456, 480, 526], "q = (1/2, 1/2, 0)": [60, 76, 81, 88, 91, 107, 141, 155, 158, 174, 175, 190, 197, 207, 208, 221, 234, 242, 257, 260, 263, 271, 280, 290, 300, 311, 333, 342, 365, 372, 394, 417, 440, 441, 480, 490], "q = (0, 1/2, 0)": [65, 72, 83, 87, 90, 94, 108, 133, 148, 169, 174, 176, 194, 207, 208, 212, 231, 250, 254, 266, 271, 274, 278, 290, 301, 311, 317, 326, 342, 372, 404, 443, 449, 461, 486, 526], "q = (0, 1/2, 1/2)": [66, 79, 85, 93, 108, 117, 123, 123, 140, 143, 171, 182, 195, 203, 210, 217, 230, 231, 261, 267, 268, 277, 290, 300, 306, 308, 322, 328, 336, 342, 412, 431, 464, 466, 486, 513], "q = (1/2, 0, 1/2)": [68, 76, 84, 90, 97, 110, 118, 138, 163, 169, 178, 179, 187, 190, 202, 213, 229, 241, 243, 249, 272, 280, 281, 287, 308, 311, 328, 330, 351, 359, 413, 432, 454, 473, 481, 494], "q = (1/2, 1/2, 1/2)": [74, 77, 85, 91, 109, 121, 135, 141, 167, 180, 183, 190, 190, 202, 220, 221, 223, 232, 234, 256, 257, 271, 280, 292, 312, 324, 329, 337, 371, 372, 396, 422, 431, 441, 480, 492]}, "dispersion_cm-1": {"(ζ, 0, 0)": {"ζ = 0": [0, 0, 0, 86, 110, 113, 122, 130, 133, 152, 161, 183, 186, 188, 207, 211, 221, 245, 258, 262, 264, 278, 281, 300, 307, 318, 328, 348, 350, 367, 409, 433, 443, 481, 493, 499], "ζ = 1/4*": [55, 68, 77, 82, 88, 102, 128, 131, 144, 166, 172, 177, 193, 202, 208, 212, 226, 233, 239, 254, 266, 280, 283, 298, 304, 316, 323, 340, 355, 360, 409, 436, 450, 480, 486, 495], "ζ = 1/2": [23, 77, 83, 88, 114, 115, 121, 134, 151, 167, 173, 176, 184, 192, 207, 208, 217, 243, 254, 265, 271, 280, 289, 290, 300, 301, 323, 342, 359, 368, 400, 439, 447, 475, 478, 491]}, "(0, ζ, 0)": {"ζ = 0": [0, 0, 0, 87, 110, 113, 123, 132, 133, 150, 161, 180, 183, 188, 207, 210, 211, 245, 259, 262, 278, 278, 296, 307, 309, 318, 325, 345, 350, 367, 402, 425, 443, 475, 481, 529], "ζ = 1/4*": [42, 44, 81, 85, 95, 109, 116, 127, 139, 149, 165, 180, 183, 200, 208, 217, 226, 242, 259, 268, 274, 285, 287, 291, 312, 314, 325, 325, 343, 362, 412, 440, 442, 467, 483, 527], "ζ = 1/2": [65, 72, 83, 87, 90, 94, 108, 133, 148, 169, 174, 176, 194, 207, 208, 212, 231, 250, 254, 266, 271, 274, 278, 290, 301, 311, 317, 326, 342, 372, 404, 443, 449, 461, 486, 526]}, "(0, 0, ζ)": {"ζ = 0": [0, 0, 0, 86, 110, 113, 125, 130, 133, 151, 161, 183, 183, 187, 207, 211, 224, 245, 253, 262, 264, 278, 284, 307, 311, 314, 318, 350, 353, 367, 415, 442, 443, 451, 481, 525], "ζ = 1/4*": [30, 35, 48, 80, 97, 102, 122, 132, 139, 150, 167, 180, 184, 193, 212, 214, 225, 241, 248, 256, 263, 278, 285, 306, 310, 315, 321, 346, 357, 365, 415, 442, 444, 453, 480, 526], "ζ = 1/2": [53, 64, 67, 71, 80, 85, 123, 134, 137, 154, 170, 173, 186, 209, 210, 222, 222, 237, 243, 249, 261, 277, 286, 305, 308, 317, 325, 344, 361, 361, 415, 442, 444, 456, 480, 526]}}, "density_of_states": {"bin_width_cm-1": 40, "percent_of_modes": [0, 6, 11, 8, 12, 12, 12, 11, 8, 3, 6, 5, 5, 0]}, "mean_frequency_cm-1": 252, "mean_frequency_by_element_cm-1": {"Ag": 149, "Ca": 219, "Cu": 208, "F": 279}, "debye_temperature_of_the_mean_frequency_K": 483, "widest_gap_cm-1": 0, "zero_point_energy_meV_per_atom": 46.9, "vibrational_free_energy_meV_per_atom": {"50 K": 47, "100 K": 44, "200 K": 32, "298 K": 10, "600 K": -98, "1000 K": -298}, "vibrational_entropy_J_per_K_mol_atoms": {"50 K": 2.0, "100 K": 7.0, "200 K": 17.3, "298 K": 25.4, "600 K": 41.6, "1000 K": 54.0}, "isochoric_heat_capacity_J_per_K_mol_atoms": {"50 K": 4.1, "100 K": 10.9, "200 K": 18.7, "298 K": 21.7, "600 K": 24.0, "1000 K": 24.6}, "isochoric_specific_heat_at_298_K_J_per_g_K": 0.644, "mean_on_site_force_constant_N_per_m": {"Ag": 230, "Ca": 128, "Cu": 249, "F": 102}, "rms_displacement_along_one_axis_at_298_K_Å": {"Ag": 0.097, "Ca": 0.089, "Cu": 0.103, "F": 0.114}, "rms_displacement_along_one_axis_at_0_K_Å": {"Ag": 0.04, "Ca": 0.048, "Cu": 0.046, "F": 0.064}, "rms_displacement_by_axis_at_298_K_Å": {"Ag": {"a": 0.101, "b": 0.092, "c": 0.104}, "Ca": {"a": 0.088, "b": 0.092, "c": 0.087}, "Cu": {"a": 0.113, "b": 0.098, "c": 0.106}, "F": {"a": 0.117, "b": 0.115, "c": 0.116}}}, "ground_state": {"method": "r²SCAN", "program": "dft", "energy_above_hull_meV_per_atom": 37, "magnetic_order": "ferrimagnetic"}, "notes_on_the_results": {"notes": ["The zone's boundary is listed only where a wave doubles the cell. The softest mode there has 53% of its kinetic energy on F, 23% on Ag and 23% on Cu. F moves furthest.", "The spectrum has no gap wider than 6 cm⁻¹.", "The remaining notes are on the crystal's structure and ground state.", "Without a U, the gap in r²SCAN of a compound with moments on an open d shell can be several times too narrow."]}, "run_times": {"this_property": ["r²SCAN single point, 178 runs (spin-polarised): from 16 s (12 atoms, 192 k-points) to 56 s (24 atoms, 96 k-points) on 16 vCPUs, summing to 1.7 h.", "PBEsol+U single point, 4 runs (12 atoms, spin-polarised): from 9 s (36 k-points, light settings) to 18 s (72 k-points) on 4 vCPUs (AMD EPYC), summing to 52 s.", "PBEsol+U single point (12 atoms, 240 k-points, spin-polarised): 16 s on 16 vCPUs (AMD EPYC).", "PBEsol+U search for the lowest filling of the orbitals, 2 runs (12 atoms, 18 k-points, spin-polarised, light settings): 8 to 10 s each on 4 vCPUs (AMD EPYC).", "PBEsol+U relaxation (12 atoms, 72 k-points, spin-polarised, 5 steps): 14 s on 16 vCPUs (AMD EPYC).", "PBEsol+U single point with band energies, 3 runs (12 atoms, 240 k-points, spin-polarised): from 14 s (bands at 15 k-points) to 25 s (bands at 241 k-points) on 16 vCPUs (AMD EPYC), summing to 57 s.", "PBEsol+U DFPT permittivity and Born charges with their ground state (12 atoms, 105 k-points, further k-points of its own for the field's response, spin-polarised): 59 s on 16 vCPUs (AMD EPYC).", "phonopy, phonon spectrum and thermal properties from given force constants (12 atoms): 5 s on 4 vCPUs (AMD EPYC).", "phonopy, phonon density of states from given force constants (12 atoms): 3 s on 4 vCPUs (AMD EPYC).", "phonopy, phonon dispersion from given force constants (12 atoms): 2 s on 4 vCPUs (AMD EPYC).", "Together these used 28 vCPU-hours."]}}